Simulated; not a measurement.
{"formula": "As2S3", "space_group": "Pnma", "property": "phonon spectrum", "method": {"name": "harmonic phonons by finite displacements in r²SCAN+rVV10", "program": "Our DFT code for the forces and phonopy 4.13 for the interpolation, with our own scripts for the force constants and sums", "known_error": "In our tests of r²SCAN, 11 of 136 crystals with a measured structure had an imaginary mode, and in 7 crystals whose lowest mode was at 20i to 73i cm⁻¹, VASP's lay within 9 cm⁻¹ of it."}, "notes": ["The force constants are from frozen waves at 8 distinct wavevectors, on a superlattice that is at least 7 Å across.", "The LO–TO splitting is from Born charges and ε∞ found by perturbation theory in our DFT code with r²SCAN.", "The optical frequencies at Γ are without the shift of the longitudinal modes.", "The zone's boundary is listed only where a wave doubles the cell.", "The dispersion's lines are in the reciprocal axes of the conventional cell, and run from Γ up to the wave that doubles the primitive cell. A point with * is interpolated, which is least sure for the lowest branches, and can make a real mode imaginary. At ζ = 0 the longitudinal modes have their shift for that direction. On a superlattice under 10 Å across, a low mode with * can be off by half or more, as one was in our test of HfVGe.", "A negative frequency is an imaginary one.", "Wavevectors q are in the reciprocal axes of the conventional cell.", "The remaining notes are on the crystal's structure and ground state.", "The gap in r²SCAN+rVV10 is typically 20 to 30% too narrow, by our tests."], "caution": "Some of these results are doubtful; see the notes after them.", "structure": {"cell": {"a": 11.213, "b": 3.536, "c": 11.1}, "sites": [["As", "4c", 0.0513, 0.25, 0.1741], ["As", "4c", 0.369, 0.25, 0.9596], ["S", "4c", 0.054, 0.25, 0.6182], ["S", "4c", 0.2023, 0.25, 0.3127], ["S", "4c", 0.3685, 0.25, 0.5617]], "relaxed_in": "r²SCAN+rVV10", "starting_structure": "a calculated one from the Open Quantum Materials Database"}, "values": {"has_imaginary_modes": true, "most_imaginary_frequency_cm-1": -63, "most_imaginary_at": "q = (0, 1/2, 0)", "highest_frequency_cm-1": 402, "optical_frequencies_at_gamma_cm-1": [-7, 2, 35, 38, 38, 40, 49, 61, 64, 68, 72, 72, 81, 85, 92, 107, 119, 128, 130, 131, 131, 141, 144, 153, 156, 165, 165, 194, 194, 206, 208, 209, 209, 219, 220, 241, 241, 242, 244, 248, 248, 269, 270, 282, 282, 328, 329, 350, 357, 365, 365, 366, 370, 374, 376, 397, 401], "highest_longitudinal_frequency_at_gamma_cm-1": 402, "frequencies_at_zone_boundary_cm-1": {"q = (0, 1/2, 0)": [-63, -63, -62, -62, 86, 86, 93, 93, 109, 109, 109, 109, 111, 111, 114, 114, 130, 130, 133, 133, 135, 135, 135, 135, 165, 165, 167, 167, 173, 173, 186, 186, 227, 227, 229, 229, 235, 235, 237, 237, 252, 252, 253, 253, 276, 276, 276, 276, 289, 289, 296, 296, 348, 348, 349, 349, 372, 372, 372, 372], "q = (0, 1/2, 1/2)": [-63, -63, -61, -61, 91, 91, 92, 92, 108, 108, 109, 109, 112, 112, 114, 114, 130, 130, 132, 132, 134, 134, 135, 135, 166, 166, 169, 169, 178, 178, 181, 181, 228, 228, 228, 228, 236, 236, 237, 237, 252, 252, 252, 252, 275, 275, 279, 279, 291, 291, 291, 291, 348, 348, 349, 349, 372, 372, 372, 372], "q = (1/2, 1/2, 0)": [-62, -62, -62, -62, 90, 90, 90, 90, 108, 108, 108, 108, 113, 113, 113, 113, 131, 131, 131, 131, 135, 135, 135, 135, 167, 167, 167, 167, 179, 179, 179, 179, 228, 228, 228, 228, 236, 236, 236, 236, 252, 252, 252, 252, 276, 276, 276, 276, 292, 292, 292, 292, 348, 348, 348, 348, 372, 372, 372, 372], "q = (1/2, 1/2, 1/2)": [-62, -62, -62, -62, 92, 92, 92, 92, 107, 107, 107, 107, 114, 114, 114, 114, 131, 131, 131, 131, 134, 134, 134, 134, 168, 168, 168, 168, 180, 180, 180, 180, 228, 228, 228, 228, 237, 237, 237, 237, 251, 251, 251, 251, 277, 277, 277, 277, 291, 291, 291, 291, 348, 348, 348, 348, 372, 372, 372, 372], "q = (1/2, 0, 0)": [-5, -5, 22, 22, 27, 27, 37, 37, 40, 40, 63, 63, 72, 72, 73, 73, 90, 90, 114, 114, 129, 129, 131, 131, 143, 143, 155, 155, 166, 166, 194, 194, 207, 207, 209, 209, 220, 220, 242, 242, 243, 243, 248, 248, 275, 275, 283, 283, 328, 328, 353, 353, 365, 365, 369, 369, 375, 375, 401, 401], "q = (0, 0, 1/2)": [-4, -4, 28, 28, 34, 34, 34, 34, 48, 48, 52, 52, 63, 63, 79, 79, 86, 86, 119, 119, 131, 131, 132, 132, 148, 148, 160, 160, 166, 166, 193, 193, 205, 205, 210, 210, 219, 219, 241, 241, 246, 246, 248, 248, 281, 281, 286, 286, 340, 340, 353, 353, 363, 363, 373, 373, 378, 378, 396, 396], "q = (1/2, 0, 1/2)": [-4, -4, 27, 27, 34, 34, 42, 42, 47, 47, 49, 49, 63, 63, 76, 76, 86, 86, 122, 122, 131, 131, 133, 133, 146, 146, 161, 161, 166, 166, 193, 193, 205, 205, 209, 209, 219, 219, 242, 242, 245, 245, 248, 248, 280, 280, 283, 283, 341, 341, 347, 347, 361, 361, 373, 373, 378, 378, 397, 397]}, "dispersion_cm-1": {"(ζ, 0, 0)": {"ζ = 0": [-7, 0, 0, 0, 3, 35, 38, 38, 40, 49, 61, 64, 68, 72, 73, 82, 85, 92, 109, 119, 128, 130, 131, 131, 141, 144, 153, 156, 165, 165, 194, 194, 206, 208, 209, 209, 219, 220, 241, 241, 242, 245, 248, 248, 270, 281, 282, 282, 328, 329, 350, 357, 365, 365, 366, 370, 374, 376, 401, 401], "ζ = 1/4*": [-6, -2, 12, 14, 20, 30, 36, 38, 39, 47, 62, 63, 69, 72, 72, 78, 87, 92, 110, 117, 128, 130, 130, 131, 142, 144, 154, 156, 165, 166, 194, 194, 206, 208, 209, 209, 219, 220, 241, 241, 242, 244, 248, 248, 271, 278, 283, 283, 328, 329, 350, 356, 365, 365, 367, 370, 374, 375, 401, 401], "ζ = 1/2": [-5, -5, 22, 22, 27, 27, 37, 37, 40, 40, 63, 63, 72, 72, 73, 73, 90, 90, 114, 114, 129, 129, 131, 131, 143, 143, 155, 155, 166, 166, 194, 194, 207, 207, 209, 209, 220, 220, 242, 242, 243, 243, 248, 248, 275, 275, 283, 283, 328, 328, 353, 353, 365, 365, 369, 369, 375, 375, 401, 401]}, "(0, ζ, 0)": {"ζ = 0": [-7, 0, 0, 0, 35, 38, 38, 40, 49, 61, 64, 68, 72, 73, 74, 81, 85, 92, 107, 119, 128, 131, 131, 141, 144, 153, 156, 165, 165, 194, 194, 204, 206, 208, 209, 216, 219, 220, 241, 241, 244, 248, 248, 269, 270, 282, 282, 304, 328, 329, 350, 357, 365, 365, 366, 370, 374, 376, 397, 401], "ζ = 1/4*": [27, 27, 35, 46, 49, 51, 68, 71, 75, 78, 98, 100, 103, 106, 122, 123, 125, 126, 126, 127, 134, 136, 144, 147, 149, 149, 150, 152, 191, 192, 195, 196, 224, 224, 227, 231, 233, 235, 238, 240, 250, 252, 252, 256, 272, 275, 279, 291, 306, 313, 325, 326, 346, 348, 356, 359, 370, 373, 378, 378], "ζ = 1/2": [-63, -63, -62, -62, 86, 86, 93, 93, 109, 109, 109, 109, 111, 111, 114, 114, 130, 130, 133, 133, 135, 135, 135, 135, 165, 165, 167, 167, 173, 173, 186, 186, 227, 227, 229, 229, 235, 235, 237, 237, 252, 252, 253, 253, 276, 276, 276, 276, 289, 289, 296, 296, 348, 348, 349, 349, 372, 372, 372, 372]}, "(0, 0, ζ)": {"ζ = 0": [-7, 0, 0, 0, 3, 35, 38, 38, 40, 52, 61, 64, 68, 72, 73, 81, 85, 92, 107, 128, 129, 130, 131, 131, 144, 153, 155, 156, 165, 165, 194, 194, 206, 208, 209, 209, 219, 220, 241, 242, 244, 247, 248, 248, 269, 282, 282, 295, 329, 349, 350, 357, 365, 366, 368, 370, 374, 376, 397, 402], "ζ = 1/4*": [-6, -1, 15, 21, 28, 34, 34, 35, 44, 46, 51, 65, 68, 69, 76, 81, 85, 86, 118, 122, 127, 130, 131, 133, 147, 150, 158, 159, 166, 166, 194, 194, 206, 207, 209, 209, 219, 220, 241, 242, 245, 246, 248, 248, 274, 282, 283, 292, 332, 347, 350, 356, 364, 364, 370, 373, 376, 376, 396, 400], "ζ = 1/2": [-4, -4, 28, 28, 34, 34, 34, 34, 48, 48, 52, 52, 63, 63, 79, 79, 86, 86, 119, 119, 131, 131, 132, 132, 148, 148, 160, 160, 166, 166, 193, 193, 205, 205, 210, 210, 219, 219, 241, 241, 246, 246, 248, 248, 281, 281, 286, 286, 340, 340, 353, 353, 363, 363, 373, 373, 378, 378, 396, 396]}}, "density_of_states": {"bin_width_cm-1": 25, "percent_of_modes": [1, 4, 5, 9, 8, 11, 6, 5, 6, 11, 5, 8, 2, 4, 9, 2, 0], "percent_imaginary": 2.9}, "mean_frequency_cm-1": null, "zero_point_energy_meV_per_atom": null, "vibrational_entropy_J_per_K_mol_atoms": null, "isochoric_heat_capacity_J_per_K_mol_atoms": null}, "ground_state": {"method": "r²SCAN+rVV10", "program": "our DFT code", "energy_above_hull_meV_per_atom": 46, "magnetic_order": "none"}, "notes_on_the_results": {"notes": ["There are imaginary modes at 8 of the 8 wavevectors that were calculated. The lowest calculated mode is 63i cm⁻¹ at q = (0, 1/2, 0). It has 95% of its kinetic energy on As, and moves the atoms mostly along c. As moves furthest. So the crystal would distort at 0 K, unless zero-point motion prevents it. Heat can make such a structure stable, which harmonic phonons can't show.", "The sums over the modes don't count as values, since they need every mode to be real. With every imaginary mode, which is 2.9% of all, taken as a real one of the same size, the sums over the zone give a mean frequency of 195 cm⁻¹, a zero-point energy of 36.3 meV per atom, and at 298 K an entropy of 32.5 and a heat capacity of 22.8 J/(K·mol of atoms).", "The remaining notes are on the crystal's structure and ground state.", "The crystal lies 46 meV per atom above another structure of this formula, a measured one (COD 9008211) in space group P2_1/c, whose strongest bonds, judged by their lengths, form layers."]}, "run_times": {"this_property": ["Our DFT code, r²SCAN+rVV10 single point (20 atoms, 48 k-points): 21 s on 4 vCPUs (AMD EPYC).", "Our DFT code, r²SCAN+rVV10 single point, 82 runs: from 9 s (20 atoms, 48 k-points) to 41 s (40 atoms, 24 k-points) on 16 vCPUs (AMD EPYC), summing to 32 min.", "Our DFT code, r²SCAN DFPT permittivity and Born charges with their ground state (20 atoms, 48 k-points, further k-points of its own for the field's response): 1.8 min on 16 vCPUs (AMD EPYC).", "phonopy, phonon spectrum and thermal properties from given force constants (20 atoms): 4 s on 4 vCPUs (AMD EPYC).", "phonopy, phonon density of states from given force constants (20 atoms): 2 s on 4 vCPUs (AMD EPYC).", "phonopy, phonon dispersion from given force constants (20 atoms): 2 s on 4 vCPUs (AMD EPYC).", "Together these used 8.9 vCPU-hours."]}}